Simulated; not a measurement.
{"step": "CHCC(C)CHCHC* + O* → CCHCHC(C)CC* + OH*", "face": "Ir(211)", "about": "Part of a network of reactions for the thermal atomic layer deposition of Ir on itself. The slab was cut from the crystal at rev-vdW-DF2's lattice (a = 3.859 Å), and is 8.5 Å thick, with its lowest 50% of atoms held. It has (111) terraces three atoms wide, between (100) steps. In rev-vdW-DF2's tests of this slab with Cl, CO and an adatom, a finer k-mesh than the energies' moved an energy of adsorption by up to 0.008 eV (0.4%), a wider cell (where the site was the same) by 0.009 eV (0.5%), and more held layers by 0.02 eV (1.2%), where the percentages are of those energies' mean size.", "method": "Plane-wave PAW DFT in our DFT code. rev-vdW-DF2 made the structures and vibrations, from starts that learned potentials proposed, and r²SCAN+rVV10, optB88-vdW and RPBE are single points on those structures. optB88-vdW is close kin to rev-vdW-DF2, so their agreement shows little, and RPBE has no dispersion, so it binds large fragments too weakly. A star marks what is adsorbed. Each fragment is alone in its cell on a clean face, where a film that grows is crowded and rough. Energies are electronic, with no zero-point energy unless they say so. The slab is Ir72, with its lowest 36 atoms held, in a cell of 1.09 nm² by 25 Å, with a dipole correction. Its k-mesh is 2×2 shifted for structures and 3×3 shifted for energies, which are extrapolated from a Gaussian smearing of 0.2 eV. Each energy had a search for lower electronic states. rev-vdW-DF2's also tested for a magnet, and the other methods have spin only where it found one. Wavenumbers are with the slab held still, so by the reduced mass the stretch of a bond to one of its atoms is too low, by up to about half where that atom is much the lighter. Reactants and products are each at their lowest found, and apart, from runs that aren't among those timed here. Atoms count as bonded within 1.22 times the sum of their covalent radii plus 0.1 Å, and hollows of different stacking aren't told apart.", "search": "The learned potential PET-MAD began 18 scans and 40 guesses with the bonds half made, and refined the lowest, which it also tried at 24 other places. Another learned potential climbed from 32 copies of the lowest tops. DFT tried 1 of the lowest paths, and a lower one may exist. Moves between sites and conformers are taken to be faster than the step. One calculator jumped between all these structures, which is the likely cause of any warning on its trajectory's energy.", "known_errors": ["Against 15 barriers of small molecules on Ru, Rh, Ir and NiAl, derived from measurements (three are those of functionals that match molecular beams, one of them RPBE), the mean absolute error was 0.41 eV (46% of the mean size) in rev-vdW-DF2, 0.50 (55%) in r²SCAN+rVV10, 0.35 (39%) in optB88-vdW and 0.16 (18%) in RPBE. On average rev-vdW-DF2 put the 7 from the gas 0.56 eV (77%) too low, the 5 splittings on the surface 0.29 eV (31%) too low and the 3 recombinations 0.28 eV (22%) too high. In rev-vdW-DF2, 29 differences between them of over 0.2 eV (0.87 on average) were 58% off, and 86% had the right sign. So rev-vdW-DF2 missed our pass mark (0.2 eV and 25%, with differences under 50% off and 85% right in sign). RPBE met it. Trends between faces are barely tested. No measured case had a halogen, a precursor or a large ligand, or was on Mo or a silicide.", "A random 162 steps were searched again on PET-MAD alone, about three times as hard and from another seed. In rev-vdW-DF2 its top was over 0.1 eV lower (about 14% of a typical barrier) in 24, and that much higher in 11. Only 10 of the lower ones were converged saddles that lead to the products, and those were at most 0.5 eV lower.", "As a test of the program alone, VASP made r²SCAN+rVV10 single points on the same structures for 1099 steps of smaller fragments without spin. Its barriers differed from our DFT code's by a mean 0.004 eV (0.6% of their mean size), and by at most 0.03."], "outcome": "The top is a saddle that was converged on DFT's forces, with a negative curvature along its mode. DFT relaxations from its two sides gave the structures before and after it. Those could stop at 0.05 eV/Å, so either may be a shelf and no true minimum.", "top_above_the_reactants_eV": {"rev-vdW-DF2": 1.63, "r²SCAN+rVV10": 1.6, "optB88-vdW": 1.66, "RPBE": 1.99, "range": "0.39 eV, 23% of their mean size (0.06 eV without RPBE)"}, "reaction_energy_eV": {"rev-vdW-DF2": 0.32, "r²SCAN+rVV10": 0.22, "optB88-vdW": 0.34, "RPBE": 0.38, "range": "0.16 eV, 51% of their mean size (0.12 eV without RPBE)", "signs": "agree"}, "rates": {"about": "By transition-state theory, at kT/h over the highest in free energy of the top and the two sides, with no tunnelling, diffusion or count of equivalent paths. Where two fragments meet, a constant is per site, and is to be multiplied by both coverages. The adsorbate's atoms vibrate harmonically on a rigid slab, with imaginary modes and those under 50 cm⁻¹ raised to that, which understates the entropy of what is loosely bound.", "°C": [200, 300, 400], "forward": {"rev-vdW-DF2_zero_point_change_to_the_top_eV": -0.11, "rev-vdW-DF2_prefactor_over_the_top_at_300_°C_per_s": "5.4e+12", "log10_rate_constant_per_s": {"rev-vdW-DF2": [-3.6, -0.7, 1.3], "r²SCAN+rVV10": [-3.2, -0.4, 1.6], "optB88-vdW": [-3.9, -0.9, 1.1], "RPBE": [-7.4, -3.8, -1.3], "range": [4.2, 3.4, 2.9], "range_without_RPBE": [0.7, 0.5, 0.5]}}, "backward": {"rev-vdW-DF2_zero_point_change_to_the_top_eV": -0.12, "rev-vdW-DF2_prefactor_over_the_top_at_300_°C_per_s": "2.8e+12", "log10_rate_constant_per_s": {"rev-vdW-DF2": [-0.3, 1.9, 3.5], "r²SCAN+rVV10": [-1.0, 1.3, 3.0], "optB88-vdW": [-0.4, 1.8, 3.4], "RPBE": [-3.4, -0.7, 1.3], "range": [3.1, 2.6, 2.2], "range_without_RPBE": [0.7, 0.6, 0.5]}}}, "in_rev-vdW-DF2": {"apart": {"CHCC(C)CHCHC*": "C to 3 Ir (×2); C to 1 Ir; C to 2 Ir", "O*": "O to 2 Ir", "CCHCHC(C)CC*": "C to 2 Ir; C to 1 Ir; C to 3 Ir (×2)", "OH*": "O to 2 Ir"}, "along_the_path": {"before": {"eV_against_the_top_on_the_structures_mesh": -0.98, "parting_C9–H10_Å": 1.09, "forming_H10–O11_Å": 2.36, "bonded": "C to 2 Ir (×4); O to 2 Ir"}, "top": {"eV_against_the_top_on_the_structures_mesh": 0.0, "parting_C9–H10_Å": 1.5, "forming_H10–O11_Å": 1.14, "bonded": "C to 2 Ir (×3); C to 1 Ir; O to 2 Ir"}, "after": {"eV_against_the_top_on_the_structures_mesh": -0.66, "parting_C9–H10_Å": 2.9, "forming_H10–O11_Å": 0.98, "bonded": "C to 2 Ir (×2); C to 1 Ir; C to 3 Ir; O to 2 Ir"}}, "at_the_top": {"bonds_to_the_slab_Å": {"C1–Ir(s)": [1.95, 1.99], "C7–Ir(s)": [1.94, 1.96], "C8–Ir(s)": [2.03], "C9–Ir(s)": [2.0, 2.17], "O11–Ir(s)": [1.99, 2.12]}, "own_bonds_Å": {"C1–C2": 1.4, "C2–C4": 1.39, "C4–C6": 1.42, "C6–C7": 1.41, "C6–C8": 1.45, "C8–C9": 1.4, "H10–O11": 1.14}, "bader_charge_e": -1.39, "bader_charges_e": {"C1": -0.33, "C2": 0.02, "C4": 0.01, "C6": 0.02, "C7": -0.29, "C8": -0.17, "C9": -0.36, "O11": -0.87}, "work_function_eV": {"clean": 5.53, "with_it": 5.25}, "d_band_centre_of_the_bonded_atoms_when_clean_eV": -2.05, "largest_move_of_a_slab_atom_Å": 0.2, "wavenumbers_cm-1": "1096i 124 202 232 275 295 335 347 372 426 455 485 509 524 559 583 651 721 774 823 890 962 1093 1128 1134 1202 1261 1296 1326 1418 1435 3055 3071", "structure_Å": "C1 0.00 0.00 1.25; C2 0.58 0.92 2.13; H3 1.48 0.62 2.68; C4 0.16 2.24 2.18; H5 0.82 2.98 2.64; C6 -1.03 2.72 1.57; C7 -2.02 1.84 1.12; C8 -1.13 4.00 0.89; C9 -2.28 4.75 0.57; H10 -3.57 4.28 1.15; O11 -4.42 3.54 1.32; Ir(s) -1.65 0.19 0.16; Ir(s) 0.41 -1.49 0.06; Ir(s) -3.74 1.89 0.18; Ir(s) 0.16 4.56 -0.58; Ir(s) -2.39 3.71 -1.34; Ir(s) -2.06 6.34 -0.62; Ir(s) -5.94 3.69 0.05"}}, "run_times": ["a search for a fragment's poses with the learned potential PET-MAD (82 atoms): 742 s on 16 vCPUs (AMD EPYC).", "a search for a step's saddles with the learned potential PET-MAD (83 atoms): 831 s on 16 vCPUs (AMD EPYC).", "rev-vdW-DF2 search for a saddle and its ends in our DFT code, with the learned potential PET-MAD choosing the steps (83 atoms): 645 s on 16 vCPUs (AMD EPYC).", "rev-vdW-DF2 relaxation of a slab in our DFT code (72 atoms): 37 s on 16 vCPUs (AMD EPYC).", "rev-vdW-DF2 single point on a slab in our DFT code, with a search for lower electronic states, 3 runs (72 to 83 atoms): 23 to 322 s each on 16 vCPUs (AMD EPYC).", "r²SCAN+rVV10 single point on a slab in our DFT code, with a search for lower electronic states, 2 runs (72 to 83 atoms): 120 to 421 s each on 16 vCPUs (AMD EPYC).", "optB88-vdW single point on a slab in our DFT code, with a search for lower electronic states, 2 runs (72 to 83 atoms): 48 to 73 s each on 16 vCPUs (AMD EPYC).", "RPBE single point on a slab in our DFT code, with a search for lower electronic states, 2 runs (72 to 83 atoms): 37 to 47 s each on 16 vCPUs (AMD EPYC).", "searches for saddles and their ends with a learned potential, and not DFT (83 atoms): 21 s on one shared H100.", "rev-vdW-DF2 force constants of an adsorbate by finite differences in our DFT code, 2 runs (83 atoms): 588 to 1,730 s each on 16 vCPUs (AMD EPYC, Intel Xeon)."]}